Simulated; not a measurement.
{"material": "amorphous SiO₂/largely crystalline HfO₂ with an oxide layer of 50% Ba and 50% Rb", "family": "dipole layers between amorphous silica and largely crystalline hafnia", "design": {"dopant": "Ba", "codopant": "Rb", "share": 50}, "added_cations_1e14_per_cm2": {"Ba": 3.63, "Rb": 3.63}, "method": "Learned potentials made this structure. NEP89 quenched the two films, and PET-MAD relaxed them, and then, with every mass set to 25 u, melted the middle of the stack at 5000 K, held it at 3200 K for 4.5 ps, cooled it to 1400 K in 9 ps and then to 100 K, and relaxed it. r²SCAN at 500 eV (PAW, Γ point, dipole correction) then relaxed it for up to 12 steps, towards 0.12 eV/Å. Atoms tagged 0 stayed where the potentials put them, and those tagged 2 moved as one body. The undoped stacks' and crystalline oxides' values were calculated beforehand in the DFT code, with the same PAW files. A threshold shift is the vacuum step of a blank, which is the same stack with a layer of HfO₂, less this stack's.", "check_against_measurements": "This method missed its check: for six elements, differences between mean shifts were 0.32 V off, where 0.25 was allowed and predicting no change gives 0.44. That supports a large change's direction, and not its size. The other quantities are unchecked. No measured shift was compared for Ba. No measured shift was compared for Rb.", "limits": "There is no silicon channel, gate metal or fixed charge, and the layer was put at the interface by hand. The potentials have no explicit long-range electrostatics. PET-MAD's energies favour large dipoles more than r²SCAN's do, so it probably exaggerates differences between layers. The slab's free faces can set its gap. The melt's height is fixed by an assumed volume for each oxide, which the added thickness mostly repeats.", "note": "This is one small glass. Its step scatters from glass to glass by 0.6 to 1.2 V, depending on the layer, so only the mean of many is a prediction. A state's shares are as the DFT code divides it among the atoms, and another division would give other shares.", "zero_of_the_shifts": "The blank only adds HfO₂ to HfO₂, which should shift nothing, yet its vacuum step lies 0.26 ± 0.05 V from that of the stack with no layer, for an unknown cause. So the zero of these shifts is unsure by about that much, and those from the blank were mostly more negative than the measured ones.", "threshold_shift_of_all_cells_V": {"mean": -1.64, "standard_error": 0.106, "cells": 126, "mean_from_the_stack_with_no_layer": -1.378}, "r2SCAN": {"vacuum_step_hafnia_less_silica_eV": -2.609, "slab_gap_eV": 3.097, "highest_filled_state_shares": {"O": 0.93, "Si": 0.05, "Hf": 0.0, "Rb": 0.0, "Ba": 0.02}, "lowest_empty_state_shares": {"O": 0.41, "Si": 0.0, "Hf": 0.59, "Rb": 0.0, "Ba": 0.0}, "threshold_shift_V": 1.518, "largest_force_left_eV_per_angstrom": 0.115, "dopants": {"Ba": {"effective_coordination_number": 5.14, "oxygen_bond_angstrom": 2.678, "share_of_its_oxygens_on_Si": 0.72, "share_of_its_oxygens_on_Hf": 0.33}, "Rb": {"effective_coordination_number": 5.37, "oxygen_bond_angstrom": 2.951, "share_of_its_oxygens_on_Si": 0.55, "share_of_its_oxygens_on_Hf": 0.55}}, "Si_O_Si_bridges": 43, "oxygens_on_one_Si": 10, "O_O_bonds": 0}, "structure_from_the_learned_potentials": {"cell_angstrom": [10.5, 10.5, 30.0], "elements": "O O O Si O O Si Si O O O O O O Si O O Si Si O O O Si O O Si Si Si Si O O O Si Si O O O O O O O O O Si O Si O O O O O O Si Si Si O Si O Si O Si O O Si O Si Si O O O O O O O Hf Hf O O O Hf O O O Hf O Hf Hf O O O O Hf O Hf O O Hf O Hf O Hf O O Hf O Hf O O O O O O Hf O O O O Hf Hf Hf O O O O O Hf O Hf O O O Hf Hf Hf O O Hf O Hf O O O O O Rb O Ba Ba O O O Ba Rb Rb O O Rb Ba", "tags": "01010100010011000111100111110000001010000111001100110011100000001111001121211112211112222111111121111222212212222111221122211112121121122122112111111111111111", "positions_angstrom": [[1.491, 1.993, 8.944], [2.457, 3.978, 10.544], [9.067, 2.102, 5.438], [5.047, 9.534, 13.262], [9.126, 8.83, 7.595], [5.849, 3.873, 11.57], [10.117, 4.784, 8.319], [3.852, 3.66, 6.607], [1.049, 8.034, 7.662], [5.194, 8.546, 10.114], [8.272, 7.332, 5.595], [5.706, 0.946, 8.165], [7.223, 2.149, 9.899], [0.323, 10.154, 8.986], [5.2, 6.271, 7.221], [8.322, 10.027, 5.4], [3.523, 3.583, 8.167], [0.707, 0.888, 9.936], [2.104, 3.813, 12.145], [0.496, 4.036, 12.341], [6.359, 9.356, 12.288], [2.605, 4.09, 5.694], [10.39, 8.672, 8.598], [1.844, 0.181, 10.989], [7.548, 7.585, 10.823], [7.077, 2.853, 11.385], [6.611, 8.922, 10.734], [9.758, 4.588, 11.437], [1.323, 4.971, 6.069], [8.034, 4.657, 5.792], [4.728, 7.453, 6.215], [4.507, 6.543, 8.669], [7.152, 0.854, 8.916], [3.943, 8.838, 6.511], [2.841, 7.526, 10.424], [4.949, 4.838, 6.517], [10.155, 4.686, 9.89], [9.481, 3.463, 7.615], [6.614, 1.457, 5.719], [8.233, 0.871, 7.697], [0.058, 4.29, 5.329], [7.347, 10.042, 9.85], [2.518, 2.233, 12.548], [3.876, 7.923, 9.331], [1.112, 4.947, 7.697], [1.286, 8.006, 6.05], [10.084, 1.501, 10.828], [3.765, 1.786, 10.275], [4.82, 10.1, 6.084], [6.773, 6.34, 7.482], [8.453, 3.729, 11.698], [10.052, 7.779, 9.898], [9.26, 3.594, 5.998], [5.319, 1.043, 6.574], [2.81, 2.845, 9.409], [5.601, 10.332, 14.581], [3.082, 1.031, 11.549], [9.29, 6.03, 7.68], [9.034, 8.709, 5.971], [0.013, 8.662, 5.321], [8.076, 6.075, 6.598], [2.578, 8.879, 5.661], [1.52, 6.485, 5.572], [8.101, 0.973, 6.074], [4.375, 8.149, 13.646], [5.907, 0.109, 16.172], [9.155, 7.606, 11.241], [9.418, 8.679, 12.369], [3.565, 8.89, 8.09], [4.25, 2.17, 6.178], [4.038, 0.143, 12.514], [6.988, 1.784, 12.583], [6.889, 5.408, 23.972], [6.884, 3.194, 18.088], [4.177, 5.645, 24.072], [4.589, 9.315, 20.365], [8.405, 9.31, 18.85], [2.012, 0.921, 20.56], [2.806, 4.028, 20.989], [4.293, 1.743, 24.112], [8.201, 0.294, 24.114], [7.396, 0.641, 16.417], [7.016, 3.817, 20.665], [8.964, 8.233, 20.388], [2.895, 2.778, 17.783], [6.958, 7.336, 23.286], [1.395, 3.601, 22.503], [5.255, 7.358, 24.505], [10.474, 3.526, 24.091], [3.211, 9.563, 19.034], [2.256, 6.863, 21.06], [7.234, 5.125, 18.82], [9.259, 4.931, 18.804], [7.277, 8.073, 17.662], [8.23, 1.416, 21.609], [4.933, 1.346, 16.528], [9.551, 9.116, 23.907], [10.461, 9.785, 20.606], [0.496, 5.233, 19.696], [6.218, 0.084, 20.509], [6.949, 1.932, 19.78], [8.017, 8.094, 24.679], [8.304, 6.218, 22.141], [9.167, 5.145, 23.666], [5.684, 1.992, 22.679], [2.861, 2.468, 19.686], [2.707, 2.152, 23.03], [4.887, 5.432, 22.257], [10.097, 0.796, 15.561], [2.323, 5.058, 23.509], [2.972, 0.034, 24.271], [8.476, 9.049, 22.197], [6.379, 3.914, 22.524], [7.02, 6.18, 17.111], [3.362, 9.557, 21.948], [0.704, 3.113, 19.673], [10.25, 6.805, 24.152], [4.166, 8.972, 23.741], [9.196, 10.482, 17.019], [4.859, 3.199, 17.465], [4.624, 3.693, 24.586], [5.485, 0.053, 24.232], [8.012, 3.332, 23.57], [5.015, 4.933, 18.822], [0.047, 7.295, 19.661], [3.738, 5.782, 20.186], [4.801, 7.457, 19.878], [9.378, 1.837, 23.448], [8.708, 1.439, 18.814], [0.199, 0.388, 24.059], [2.241, 5.586, 18.774], [1.352, 8.903, 18.867], [6.821, 0.152, 22.606], [10.335, 1.187, 19.96], [8.631, 8.63, 16.368], [2.87, 7.386, 23.967], [1.68, 0.256, 22.538], [1.629, 8.19, 17.156], [1.286, 6.863, 22.76], [5.791, 8.807, 22.338], [0.267, 1.876, 22.001], [0.159, 5.153, 21.872], [0.828, 8.832, 22.875], [4.867, 2.151, 19.546], [9.551, 3.364, 16.556], [9.481, 6.134, 11.909], [9.187, 0.656, 13.004], [3.718, 6.672, 16.589], [5.698, 9.174, 16.994], [7.501, 7.058, 19.55], [4.73, 4.323, 15.918], [4.972, 2.787, 13.845], [1.649, 8.094, 12.64], [7.811, 7.13, 14.181], [0.476, 0.157, 18.235], [2.996, 4.761, 13.044], [2.299, 0.414, 16.064], [4.669, 6.032, 11.599]]}, "structure_after_r2SCAN": {"cell_angstrom": [10.5, 10.5, 30.0], "elements": "O O O Si O O Si Si O O O O O O Si O O Si Si O O O Si O O Si Si Si Si O O O Si Si O O O O O O O O O Si O Si O O O O O O Si Si Si O Si O Si O Si O O Si O Si Si O O O O O O O Hf Hf O O O Hf O O O Hf O Hf Hf O O O O Hf O Hf O O Hf O Hf O Hf O O Hf O Hf O O O O O O Hf O O O O Hf Hf Hf O O O O O Hf O Hf O O O Hf Hf Hf O O Hf O Hf O O O O O Rb O Ba Ba O O O Ba Rb Rb O O Rb Ba", "tags": "01010100010011000111100111110000001010000111001100110011100000001111001121211112211112222111111121111222212212222111221122211112121121122122112111111111111111", "positions_angstrom": [[1.491, 1.993, 8.944], [2.425, 3.984, 10.541], [9.067, 2.102, 5.438], [5.1, 9.649, 13.23], [9.126, 8.83, 7.595], [5.847, 3.945, 11.402], [10.117, 4.784, 8.319], [3.852, 3.66, 6.607], [1.049, 8.034, 7.662], [5.189, 8.546, 10.121], [8.272, 7.332, 5.595], [5.706, 0.946, 8.165], [7.253, 2.179, 9.841], [0.3, 10.157, 8.996], [5.2, 6.271, 7.221], [8.322, 10.027, 5.4], [3.523, 3.583, 8.167], [0.68, 0.905, 9.92], [2.061, 3.823, 12.136], [0.461, 4.053, 12.358], [6.387, 9.413, 12.252], [2.605, 4.09, 5.694], [10.39, 8.672, 8.598], [1.813, 0.203, 10.979], [7.549, 7.588, 10.825], [7.06, 2.901, 11.295], [6.617, 8.92, 10.71], [9.738, 4.604, 11.428], [1.323, 4.971, 6.069], [8.034, 4.657, 5.792], [4.728, 7.453, 6.215], [4.507, 6.543, 8.669], [7.152, 0.854, 8.916], [3.943, 8.838, 6.511], [2.838, 7.544, 10.429], [4.949, 4.838, 6.517], [10.157, 4.69, 9.891], [9.481, 3.463, 7.615], [6.614, 1.457, 5.719], [8.233, 0.871, 7.697], [0.058, 4.29, 5.329], [7.354, 10.043, 9.838], [2.485, 2.246, 12.538], [3.871, 7.923, 9.325], [1.112, 4.947, 7.697], [1.286, 8.006, 6.05], [10.061, 1.544, 10.797], [3.756, 1.806, 10.276], [4.82, 10.1, 6.084], [6.773, 6.34, 7.482], [8.43, 3.754, 11.701], [10.057, 7.754, 9.879], [9.26, 3.594, 5.998], [5.319, 1.043, 6.574], [2.798, 2.857, 9.403], [5.648, 10.538, 14.482], [3.049, 1.051, 11.53], [9.29, 6.03, 7.68], [9.034, 8.709, 5.971], [0.013, 8.662, 5.321], [8.076, 6.075, 6.598], [2.578, 8.879, 5.661], [1.52, 6.485, 5.572], [8.101, 0.973, 6.074], [4.488, 8.259, 13.71], [6.21, 0.517, 15.952], [9.165, 7.616, 11.218], [9.441, 8.705, 12.323], [3.565, 8.89, 8.09], [4.25, 2.17, 6.178], [4.009, 0.149, 12.48], [6.908, 1.833, 12.482], [7.303, 5.867, 23.563], [7.29, 3.638, 17.698], [4.59, 6.104, 23.663], [5.0, 9.777, 19.926], [8.839, 9.738, 18.491], [2.424, 1.377, 20.146], [3.252, 4.49, 20.607], [4.707, 2.202, 23.702], [8.614, 0.753, 23.705], [7.724, 1.05, 15.932], [7.458, 4.283, 20.269], [9.394, 8.666, 20.018], [3.301, 3.31, 17.415], [7.372, 7.795, 22.876], [1.808, 4.06, 22.094], [5.669, 7.817, 24.096], [10.888, 3.985, 23.682], [3.591, 9.992, 18.631], [2.722, 7.376, 20.682], [7.667, 5.555, 18.43], [9.695, 5.37, 18.281], [7.668, 8.502, 17.353], [8.635, 1.89, 21.205], [5.291, 1.793, 16.291], [9.965, 9.575, 23.498], [10.881, 10.25, 20.229], [0.883, 5.655, 19.25], [6.634, 0.544, 20.108], [7.354, 2.388, 19.391], [8.431, 8.553, 24.269], [8.718, 6.678, 21.732], [9.581, 5.604, 23.256], [6.098, 2.451, 22.269], [3.281, 2.936, 19.301], [3.121, 2.611, 22.62], [5.301, 5.892, 21.848], [10.421, 1.247, 15.216], [2.736, 5.517, 23.1], [3.385, 0.494, 23.862], [8.89, 9.508, 21.787], [6.792, 4.373, 22.114], [7.382, 6.624, 16.753], [3.795, 10.045, 21.536], [1.117, 3.576, 19.355], [10.664, 7.264, 23.742], [4.58, 9.431, 23.332], [9.524, 10.944, 16.667], [5.269, 3.707, 17.102], [5.038, 4.152, 24.177], [5.898, 0.512, 23.822], [8.426, 3.792, 23.161], [5.429, 5.399, 18.437], [0.478, 7.732, 19.303], [4.153, 6.251, 19.805], [5.244, 7.916, 19.511], [9.792, 2.296, 23.039], [9.089, 1.865, 18.406], [0.613, 0.847, 23.65], [2.643, 6.049, 18.396], [1.733, 9.351, 18.486], [7.234, 0.612, 22.196], [10.739, 1.639, 19.55], [8.933, 9.088, 15.995], [3.284, 7.845, 23.558], [2.094, 0.715, 22.129], [1.947, 8.644, 16.77], [1.7, 7.322, 22.351], [6.205, 9.266, 21.929], [0.675, 2.328, 21.603], [0.576, 5.616, 21.453], [1.242, 9.291, 22.465], [5.277, 2.625, 19.197], [9.633, 3.89, 15.753], [9.462, 6.147, 11.907], [9.111, 0.682, 12.934], [4.026, 7.109, 16.177], [6.084, 9.683, 16.926], [7.966, 7.456, 19.19], [5.19, 4.747, 15.498], [4.967, 2.914, 13.678], [1.656, 8.256, 12.669], [7.729, 7.224, 14.042], [0.853, 0.609, 17.849], [2.95, 4.777, 13.034], [2.591, 0.914, 15.684], [4.627, 6.056, 11.59]]}, "run_times": ["melt and quench of 2 cells with the learned potential PET-MAD, 64 runs (158 atoms): 2,030 to 7,822 s each on 4 vCPUs (AMD EPYC, Intel Xeon).", "r²SCAN relaxation, 126 runs (158 atoms): 132 to 1,208 s each on 16 vCPUs (AMD EPYC, Intel Xeon).", "HSE06 single point, 4 runs (158 atoms): 403 to 913 s each on 16 vCPUs (AMD EPYC, Intel Xeon)."]}